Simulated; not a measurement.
{"formula": "TlCd2PaO6", "space_group": "R3", "property": "spin–orbit splittings at the band edges", "method": {"name": "r²SCAN with spin–orbit coupling", "program": "dft", "known_error": "In our tests on 11 semiconductors with no atom heavier than tellurium, r²SCAN's split-off energies were typically 5% under the measured ones (in Carrier and Wei, arXiv:cond-mat/0403409), while its gaps are usually too narrow, and its spin splittings have had only one test against measurement (Sakano et al., arXiv:1205.3005)."}, "notes": ["The bands, and so the gap, were made self-consistent with spin–orbit coupling, with no atom moved.", "Coordinates of k are in the reciprocal axes of the conventional cell.", "The remaining notes are on the crystal's structure and ground state.", "Few compounds of Pa have been made, so a missing competing phase is likelier than usual.", "Where empty 5f levels set the gap, that in r²SCAN can be far narrower than a hybrid functional's, and we haven't tested it against measurement.", "With spin–orbit coupling a gap in r²SCAN is usually too narrow, so it needn't be nearer the real one than the gap without."], "structure": {"cell": {"a": 5.743, "c": 15.159}, "sites": [["Tl", "3a", 0, 0, 0], ["Cd", "3a", 0, 0, 0.2177], ["Cd", "3a", 0, 0, 0.7199], ["Pa", "3a", 0, 0, 0.5033], ["O", "9b", 0.0159, 0.6411, 0.7673], ["O", "9b", 0.0186, 0.3013, 0.5978]], "relaxed_in": "r²SCAN", "starting_structure": "a calculated one from the Alexandria database"}, "values": {"r²SCAN_gap_without_the_coupling_eV": 2.02, "r²SCAN_gap_with_the_coupling_eV": 1.9, "valence_top_at": "near k = (0.49, −0.06, 0.52)", "conduction_bottom_at": "Γ", "valence_spin_splitting_meV": 47, "valence_spin_splitting_coefficient_α_eV_Å": 0.29, "conduction_spin_splitting_meV": 0, "conduction_spin_splitting_coefficient_α_eV_Å": "under 0.05"}, "ground_state": {"method": "r²SCAN", "program": "dft", "energy_above_hull_meV_per_atom": 58, "magnetic_order": "none"}, "notes_on_the_results": {"notes": ["Without the coupling, neither edge is a threefold level that lies clear of the other bands, so no split-off energy is given.", "Spins at the valence edge: the band's two branches lie 47 meV apart. The edge lies 0.087 Å⁻¹ from the zone-boundary point k = (0.5, 0, 0.5), where time reversal makes them meet, and 12 meV higher than the band there. Near that point they part by 2αk, with a linear coefficient α of 0.29 eV Å roughly along [2 3 0], 0.14 roughly along [0 2 −3], and 0.06 at right angles to both. The spins point towards the point or away from it, in a radial pattern, one way where k lies roughly along [3 −1 0] and the other way where it lies across that. Their component along any one axis makes up at most 87% of their squared length, with each direction of k weighted by its splitting squared. The points that are equivalent to it, or nearly, have other axes, and over them all the share is 42%. Rashba's pattern makes up 1% of the spins' squared length, with the same weights.", "Spins at the conduction edge: the band's two branches lie within 1 meV of each other. Near Γ they have no splitting that is linear in k, or one with a coefficient under 0.05 eV Å. The fit gives about 0.020, which is too small to be resolved here."]}, "run_times": {"this_property": ["r²SCAN+SOC single point with band energies (10 atoms, 4×4×4 k-mesh, with a search for the band edges over many further k-points): 31 s on 16 vCPUs (Intel Xeon)."]}}